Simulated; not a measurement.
{"formula": "Zr5Si3P", "space_group": "P6_3/mcm", "property": "relaxed structure and formation energy", "method": {"name": "r²SCAN", "program": "dft", "known_error": "On alloys and other crystals with few anions or none in our tests, it missed measured formation enthalpies by 0.05 eV per atom and volumes by 1.5% on average. Its competing phases and elements may have used any of our builds. Put on one zero, their energies agreed within 0.13 meV per atom in nine of ten, but about one magnetic run in fifty ended in another state."}, "notes": ["A learned potential took the relaxation's first steps, and DFT finished it. No distortion of lower symmetry was looked for, except any that an order of spins or orbitals brings, so the crystal may be unstable against one.", "The hull is built from a list of measured and predicted phases of these elements, in the same method. Most of those were relaxed by a learned potential and then loosely by DFT, which in a few left the potential's cell as it was.", "In our tests the cohesive energies of 22 transition metals missed by 0.4 eV per atom on average, and a compound carries its elements' errors in proportion.", "The states at the Fermi level are averaged over about 0.1 eV.", "A label such as Zr1 counts that element's sites, in the structure's order.", "Our list of phases has no other structure of this formula, so none was compared."], "structure": {"cell": {"a": 8.152, "c": 5.722}, "sites": [["Zr", "4d", "1/3", "2/3", 0], ["Zr", "6g", 0.2623, 0, 0.25], ["Si", "6g", 0.6017, 0, 0.25], ["P", "2b", 0, 0, 0]], "relaxed_in": "r²SCAN", "before_relaxation": {"source": "a guess, made by putting other elements into another crystal's structure, and relaxing or resizing it with learned potentials", "space_group": "P6_3/mcm", "cell": {"a": 8.153, "c": 5.74}, "sites": [["Zr", "4d", "1/3", "2/3", 0], ["Zr", "6g", 0.26, 0, 0.25], ["Si", "6g", 0.598, 0, 0.25], ["P", "2b", 0, 0, 0]]}}, "values": {"formation_energy_eV_per_atom": -1.027, "energy_above_hull_meV_per_atom": 56, "cohesive_energy_eV_per_atom": 6.12, "band_gap_eV": 0.0, "states_at_fermi_level_per_eV_per_atom": 0.38, "unenhanced_sommerfeld_coefficient_mJ_per_K2_per_mol_of_atoms": 0.9, "density_g_per_cm3": 5.76, "volume_Å3_per_atom": 18.29, "magnetic_order": "none", "dimensions_of_bonding": 3, "is_polar": false, "nearest_neighbours_Å": {"Zr–P": 2.57, "Zr–Si": 2.77, "Zr–Zr": 2.86}, "neighbours": {"Zr1": "8 Zr (2 at 2.86 and 6 at 3.37 Å) and 6 Si at 2.88 Å", "Zr2": "2 P at 2.57 Å, 5 Si (1 at 2.77, 2 at 2.86 and 2 at 3.07 Å) and 10 Zr (4 at 3.37, 4 at 3.57 and 2 at 3.70 Å)", "Si": "9 Zr at 2.77 to 3.07 Å", "P": "6 Zr at 2.57 Å and 2 P at 2.86 Å"}, "shortest_distances_of_other_pairs_Å": {"Si–Si": 3.31}, "lowest_mixture_of_other_formulas": [{"formula": "Zr5Si2P2", "space_group": "Cmce", "share_of_atoms": 0.5, "formation_energy_eV_per_atom": -1.215, "structure_is_from": "Alexandria"}, {"formula": "Zr3Si2", "space_group": "P4/mbm", "share_of_atoms": 0.278, "formation_energy_eV_per_atom": -0.928, "structure_is_from": "the Materials Project"}, {"formula": "ZrSi", "space_group": "Cmcm", "share_of_atoms": 0.222, "formation_energy_eV_per_atom": -0.98, "structure_is_from": "the Materials Project"}], "energy_above_that_mixture_meV_per_atom": 56}, "notes_on_the_results": {"notes": ["The formation energy is relative to ω-Zr (lower in r²SCAN than its usual form), diamond Si and black P (measured enthalpies usually start from red P or else from white P, which lies higher).", "The relaxed crystal is itself among the listed phases, one built by analogy with a form of Zr₅Sn₃P.", "No lower state came from starting with parallel or opposed spins. The first, coarse run had moments, which died in the relaxation."]}, "run_times": {"relaxation_and_ground_state": ["The learned potential PET-MAD, first guess at the structure, which DFT may not use (18 atoms): 11 s on 4 vCPUs (AMD EPYC).", "r²SCAN single point, 9 runs (18 atoms): from 8 s (150 k-points, light settings) to 34 s (150 k-points, spin-polarised, light settings) on 4 vCPUs, summing to 3.1 min.", "r²SCAN single point, 3 runs (spin-polarised, light settings): from 8 s (18 atoms, 150 k-points) to 35 s (36 atoms, 108 k-points) on 16 vCPUs (AMD EPYC), summing to 62 s.", "r²SCAN relaxation, 3 runs (18 atoms, 5 steps): from 14 s to 15 s (both of those: 175 k-points, spin-polarised) on 16 vCPUs (AMD EPYC), summing to 43 s.", "r²SCAN single point with band energies (18 atoms, 175 k-points, bands at 78 k-points): 9 s on 16 vCPUs (AMD EPYC).", "Together these used 44 vCPU-minutes."]}}